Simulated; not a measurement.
{"formula": "AgPdTeO6", "space_group": "P-31c", "property": "phonon spectrum", "method": {"name": "harmonic phonons by finite displacements in r²SCAN", "program": "Our DFT code for the forces and phonopy 4.13 for the interpolation, with our own scripts for the force constants and sums", "known_error": "In our tests of r²SCAN, 11 of 136 crystals with a measured structure had an imaginary mode, and in 7 crystals whose lowest mode was at 20i to 73i cm⁻¹, VASP's lay within 9 cm⁻¹ of it."}, "notes": ["The force constants are from frozen waves at 4 distinct wavevectors, on a superlattice that is at least 10 Å across.", "The electrons are smeared by 0.15 eV, which weakens any anomaly that comes from the Fermi surface.", "The zone's boundary is listed only where a wave doubles the cell.", "The k-points can move a metal's low modes far: in our tests a denser mesh raised one by half in one metal, and made a large imaginary one real in another.", "The spectrum is that of this magnetic state, and weak moments that the real metal lacks could hide an instability.", "The dispersion's lines are in the reciprocal axes of the conventional cell, and run from Γ up to the wave that doubles the primitive cell. A point with * is interpolated, which is least sure for the lowest branches, and can make a real mode imaginary.", "A negative frequency is an imaginary one.", "The values leave out spin–orbit coupling.", "The remaining notes are on the crystal's structure and ground state.", "Without a U, r²SCAN can turn an insulating oxide or halide with moments into a metal.", "r²SCAN can give a metal moments that are too large, or that the real one lacks, and can choose the wrong order."], "caution": "Some of these results are doubtful; see the notes after them.", "structure": {"cell": {"a": 5.173, "c": 9.505}, "sites": [["Ag", "2b", 0, 0, 0], ["Pd", "2c", "1/3", "2/3", 0.25], ["Te", "2d", "2/3", "1/3", 0.25], ["O", "12i", 0.0071, 0.3672, 0.6372]], "relaxed_in": "r²SCAN", "starting_structure": "a calculated one from the Alexandria database"}, "values": {"has_imaginary_modes": true, "most_imaginary_frequency_cm-1": -54, "most_imaginary_at": "Γ", "highest_frequency_cm-1": 651, "optical_frequencies_at_gamma_cm-1": [-54, -54, 90, 120, 120, 126, 148, 149, 149, 172, 185, 217, 217, 237, 237, 248, 259, 301, 301, 303, 303, 326, 329, 329, 335, 342, 342, 490, 490, 503, 503, 506, 506, 540, 544, 544, 547, 547, 558, 561, 565, 568, 568, 572, 587, 601, 601, 632, 632, 646, 646], "frequencies_at_zone_boundary_cm-1": {"M": [-48, 79, 80, 99, 112, 112, 116, 119, 123, 124, 126, 154, 193, 205, 213, 218, 222, 240, 244, 250, 254, 267, 281, 282, 305, 313, 330, 330, 351, 363, 487, 497, 511, 511, 513, 526, 528, 529, 532, 549, 549, 560, 560, 562, 576, 589, 595, 597, 619, 622, 623, 634, 643, 645], "A": [-32, -32, -32, -32, 67, 67, 135, 135, 135, 135, 139, 139, 180, 180, 226, 226, 226, 226, 254, 254, 302, 302, 302, 302, 330, 330, 336, 336, 336, 336, 501, 501, 501, 501, 523, 523, 523, 523, 550, 550, 552, 552, 552, 552, 568, 568, 578, 578, 631, 631, 631, 631, 632, 632], "L": [70, 70, 91, 91, 111, 111, 119, 119, 125, 125, 135, 135, 198, 198, 214, 214, 233, 233, 253, 253, 258, 258, 286, 286, 305, 305, 330, 330, 357, 357, 496, 496, 509, 509, 525, 525, 533, 533, 538, 538, 555, 555, 561, 561, 581, 581, 588, 588, 626, 626, 634, 634, 638, 638]}, "dispersion_cm-1": {"(ζ, 0, 0)": {"ζ = 0": [-54, -54, 0, 0, 0, 90, 120, 120, 126, 148, 149, 149, 172, 185, 217, 217, 237, 237, 248, 259, 301, 301, 303, 303, 326, 329, 329, 335, 342, 342, 490, 490, 503, 503, 506, 506, 540, 544, 544, 547, 547, 558, 561, 565, 568, 568, 572, 587, 601, 601, 631, 632, 646, 646], "ζ = 1/4*": [-42, 56, 61, 72, 98, 110, 120, 121, 130, 140, 143, 154, 158, 166, 215, 220, 234, 237, 248, 257, 279, 286, 297, 304, 306, 314, 325, 336, 345, 355, 501, 502, 503, 510, 512, 519, 522, 530, 531, 536, 547, 560, 564, 566, 570, 575, 581, 584, 615, 628, 630, 636, 638, 645], "ζ = 1/2": [-48, 79, 80, 99, 112, 112, 116, 119, 123, 124, 126, 154, 193, 205, 213, 218, 222, 240, 244, 250, 254, 267, 281, 282, 305, 313, 330, 330, 351, 363, 487, 497, 511, 511, 513, 526, 528, 529, 532, 549, 549, 560, 560, 562, 576, 589, 595, 597, 619, 622, 623, 634, 643, 645]}, "(ζ, ζ, 0)": {"ζ = 0": [-54, -54, 0, 0, 0, 90, 120, 120, 126, 148, 149, 149, 172, 185, 217, 217, 237, 237, 248, 259, 301, 301, 303, 303, 326, 329, 329, 335, 342, 342, 490, 490, 503, 503, 506, 506, 540, 544, 544, 547, 547, 558, 561, 565, 568, 568, 572, 587, 601, 601, 631, 632, 646, 646], "ζ = 1/3*": [88, 88, 102, 102, 110, 113, 113, 118, 134, 137, 137, 142, 180, 180, 200, 209, 209, 217, 258, 258, 281, 285, 285, 286, 304, 304, 320, 320, 352, 363, 489, 489, 504, 507, 521, 521, 530, 541, 541, 543, 550, 550, 570, 570, 573, 577, 584, 584, 632, 632, 632, 638, 638, 647], "ζ = 1/2": [-48, 79, 80, 99, 112, 112, 116, 119, 123, 124, 126, 154, 193, 205, 213, 218, 222, 240, 244, 250, 254, 267, 281, 282, 305, 313, 330, 330, 351, 363, 487, 497, 511, 511, 513, 526, 528, 529, 532, 549, 549, 560, 560, 562, 576, 589, 595, 597, 619, 622, 623, 634, 643, 645]}, "(0, 0, ζ)": {"ζ = 0": [-54, -54, 0, 0, 0, 90, 120, 120, 126, 148, 149, 149, 172, 185, 217, 217, 237, 237, 248, 259, 301, 301, 303, 303, 326, 329, 329, 335, 342, 342, 490, 490, 503, 503, 506, 506, 540, 544, 544, 547, 547, 558, 561, 565, 568, 568, 572, 587, 601, 601, 631, 632, 646, 646], "ζ = 1/4*": [-47, -47, -15, -15, 37, 85, 124, 124, 130, 145, 145, 145, 175, 183, 219, 219, 233, 233, 250, 258, 301, 301, 303, 303, 327, 331, 331, 333, 341, 341, 495, 495, 502, 502, 509, 509, 539, 539, 544, 548, 548, 555, 559, 559, 564, 566, 573, 585, 614, 614, 632, 632, 642, 642], "ζ = 1/2": [-32, -32, -32, -32, 67, 67, 135, 135, 135, 135, 139, 139, 180, 180, 226, 226, 226, 226, 254, 254, 302, 302, 302, 302, 330, 330, 336, 336, 336, 336, 501, 501, 501, 501, 523, 523, 523, 523, 550, 550, 552, 552, 552, 552, 568, 568, 578, 578, 631, 631, 631, 631, 632, 632]}}, "density_of_states": {"bin_width_cm-1": 40, "percent_of_modes": [1, 4, 8, 10, 3, 7, 6, 8, 7, 1, 0, 0, 9, 13, 11, 8, 3], "percent_imaginary": 0.7}, "mean_frequency_cm-1": null, "zero_point_energy_meV_per_atom": null, "vibrational_entropy_J_per_K_mol_atoms": null, "isochoric_heat_capacity_J_per_K_mol_atoms": null}, "ground_state": {"method": "r²SCAN", "program": "our DFT code", "energy_above_hull_meV_per_atom": 4, "magnetic_order": "ferromagnetic"}, "notes_on_the_results": {"notes": ["The imaginary modes weren't calculated again with more k-points, although too few can make one where the bands are steep.", "There are imaginary modes at 3 of the 4 wavevectors that were calculated. The lowest calculated mode is 54i cm⁻¹ at Γ. It has 34% of its kinetic energy on Te, 34% on Pd and 32% on O, and moves the atoms mostly perpendicular to c. So in r²SCAN the crystal would distort at 0 K, but that functional can invent such a mode in a magnetic metal. In our test it gave a stable ferromagnet (hcp Co) a mode of about 250i cm⁻¹ in two codes, where PBEsol has a real one at 266 cm⁻¹.", "The sums over the modes don't count as values, since they need every mode to be real. With every imaginary mode, which is 0.7% of all, taken as a real one of the same size, the sums over the zone give a mean frequency of 364 cm⁻¹, a zero-point energy of 67.8 meV per atom, and at 298 K an entropy of 19.6 and a heat capacity of 18.8 J/(K·mol of atoms). The lowest gap in the spectrum runs from 366 to 487 cm⁻¹.", "It's calculated as a metal, without LO–TO splitting, so if the real crystal has a gap, the top of each band of modes may be too low.", "The forces are those of its calculated ferromagnetic order at 0 K.", "The remaining notes are on the crystal's structure and ground state.", "The Ag ions lie on a symmetry axis and, by a rough count from the net moment, may have their d level partly filled. Uniform strains that split it led to no clearly lower state, but no run started from a Jahn–Teller distortion that alternates from ion to ion. So r²SCAN could have missed a gap that needs such a distortion, or an order of the orbitals or charges."]}, "run_times": {"this_property": ["Our DFT code, r²SCAN single point, 48 runs (spin-polarised): from 36 s (18 atoms, 216 k-points) to 2.4 min (36 atoms, 108 k-points) on 16 vCPUs (AMD EPYC), summing to 75 min.", "phonopy, phonon spectrum and thermal properties from given force constants (18 atoms): 2 s on 4 vCPUs (AMD EPYC).", "phonopy, phonon density of states from given force constants (18 atoms): 2 s on 4 vCPUs (AMD EPYC).", "phonopy, phonon dispersion from given force constants (18 atoms): 1 s on 4 vCPUs (AMD EPYC).", "Together these used 20 vCPU-hours."]}}